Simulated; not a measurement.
{"formula": "YPtGe", "space_group": "Pnma", "property": "surface energy and work function", "of": {"face": "(1 0 1)", "termination": "Y2PtGe, with Pt at 0.87 Å beneath it as cut"}, "method": {"name": "r²SCAN on a slab", "program": "dft", "known_error": "In our r²SCAN tests, work functions were 0.2 eV too low on average and up to 0.7 (37 faces of 16 crystals), and five elements' mean surface energies within 21% of measurement; compounds' are untested."}, "notes": ["The surface stress is rough: in our test on one face of a metal, it went from 0.8 to 1.9 N/m with the mesh and the thickness.", "The cut breaks 13.3 Y–Ge (3.13 to 3.19 Å), 13.3 Y–Pt (3.01 to 3.16 Å), 4.4 Pt–Ge (2.59 Å) and 4.4 Y–Y (3.59 Å) bonds per nm², for the two new faces together.", "The slab is bare and stoichiometric. A learned potential (PET-OMat) chose its cut and starting positions, from which r²SCAN relaxed it. A reconstruction may have been missed, and no other thickness was tried.", "The values leave out spin–orbit coupling."], "structure": {"cell": {"a": 7.041, "b": 4.354, "c": 7.584}, "sites": [["Y", "4c", 0.0029, 0.25, 0.2045], ["Pt", "4c", 0.2961, 0.25, 0.9164], ["Ge", "4c", 0.1898, 0.25, 0.5889]], "relaxed_in": "r²SCAN", "starting_structure": "a calculated one from the Materials Project", "slab": {"atoms": 24, "thickness_A": 10.3, "surface_cell": {"a": 4.35, "b": 10.35, "gamma": 90.0}}}, "values": {"surface_energy_J_per_m2": 1.18, "work_function_eV": 3.15, "tensile_surface_stress_averaged_over_directions_N_per_m": 0.8, "outer_atoms_move_out_from_slab_middle_A": {"Ge": -0.02, "Pt": -0.4, "Y": {"least": -0.14, "greatest": -0.02}}}, "ground_state": {"method": "r²SCAN", "program": "dft", "energy_above_hull_meV_per_atom": 0, "magnetic_order": "none"}, "run_times": {"this_property": ["The learned potential PET-OMat, first guess at the structure, which DFT may not use (12 atoms): 9 s on 4 vCPUs (AMD EPYC).", "The learned potential PET-OMat, screening and relaxations of candidate slabs, 3 runs (at most 112 atoms): from 41 s (1 face) to 4.7 min (14 faces) on 16 vCPUs (AMD EPYC), summing to 6.1 min.", "r²SCAN relaxation in a fixed cell, 5 runs (cell with vacuum): from 34 s (24 atoms, 36 k-points, 6 steps) to 71 s (48 atoms, 27 k-points, 5 steps) on 16 vCPUs (AMD EPYC), summing to 4.0 min.", "r²SCAN single point, 9 runs: from 18 s (12 atoms, 936 k-points) to 92 s (48 atoms, 52 k-points, cell with vacuum) on 16 vCPUs (AMD EPYC), summing to 6.2 min.", "Together these used 4.4 vCPU-hours.", "These runs were for 5 cuts of its faces together."]}}